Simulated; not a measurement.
{"formula": "Hf3Ta3FeGa2", "space_group": "P-62m", "property": "phonon-limited electrical resistivity", "method": {"name": "An attempt at harmonic phonons and their coupling to each spin's electrons by linear response in PBEsol, without spin–orbit coupling", "program": "dft", "known_error": "It leaves out magnons and disorder of the spins, and in our tests it gave 0.24 to 0.79 times the measured resistivities of seven magnets that are ordered at 300 K, and Fe's current a polarisation of 21%, against 77% measured in a film (arXiv:2412.20531)."}, "notes": ["It's in PBEsol since we don't run r²SCAN's linear response on magnets.", "The remaining notes are on the crystal's structure and ground state.", "r²SCAN puts the magnetic metals Cr, Fe and Co too low in energy beside many of their compounds, so one that has been made can seem unstable, most of all where that element is among its competing phases."], "caution": "The crystal's structure or ground state is in some doubt; see the notes after the results.", "structure": {"cell": {"a": 7.521, "c": 3.256}, "sites": [["Hf", "3f", 0.4022, 0, 0], ["Ta", "3g", 0.7525, 0, 0.5], ["Fe", "1a", 0, 0, 0], ["Ga", "2d", "1/3", "2/3", 0.5]], "relaxed_in": "r²SCAN", "starting_structure": "a calculated one from the Open Quantum Materials Database"}, "values": {"resistivity_300K_microohm_cm": null}, "ground_state": {"method": "r²SCAN", "program": "dft", "energy_above_hull_meV_per_atom": 55, "magnetic_order": "antiferromagnetic"}, "notes_on_the_results": {"notes": ["No value is given. PBEsol loses its moments, so the response would be of another state than the ground state's. Either state may be the real one.", "The remaining notes are on the crystal's structure and ground state.", "DFT often gives a metal weak moments that the real one lacks, so this one's may not be real."]}, "run_times": {"this_property": ["PBEsol single point, 2 runs (18 atoms): 16 s (36 k-points, spin-polarised) and 84 s (288 k-points) on 4 vCPUs.", "PBEsol single point (18 atoms, 288 k-points, spin-polarised): 1.9 min on 16 vCPUs (Intel Xeon).", "PBEsol relaxation (18 atoms, 128 k-points, 5 steps): 30 s on 16 vCPUs (Intel Xeon).", "Together these used 44 vCPU-minutes."]}}